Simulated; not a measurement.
{"formula": "Ca2RuPtN", "space_group": "P4/mmm", "property": "relaxed structure and formation energy", "method": {"name": "r²SCAN", "program": "our DFT code", "known_error": "On compounds other than oxides and halides in our tests, it missed measured formation enthalpies by 0.06 eV per atom and volumes by 1.6% on average. Its competing phases and elements may have used any of our builds. Put on one zero, their energies agreed within 0.13 meV per atom in nine of ten, but about one magnetic run in fifty ended in another state."}, "notes": ["A learned potential took the relaxation's first steps, and DFT finished it. No distortion of lower symmetry was looked for, except any that an order of spins or orbitals brings, so the crystal may be unstable against one.", "The values with spin–orbit coupling rest on a further run, with no atom moved. All the others leave it out. In our tests on six compounds, our DFT code and VASP differed by 0.01 eV per atom on average in the coupling's effect on the formation energy.", "The hull is built from a list of measured and predicted phases of these elements, in the same method. Most of those were relaxed by a learned potential and then loosely by DFT, which in a few left the potential's cell as it was.", "In our tests the cohesive energies of 22 transition metals missed by 0.4 eV per atom on average, and a compound carries its elements' errors in proportion.", "The states at the Fermi level are averaged over about 0.1 eV.", "The formation energy is relative to fcc Ca, hcp Ru, fcc Pt and N₂ molecules.", "Our list of phases has no other structure of this formula, so none was compared."], "structure": {"cell": {"a": 4.877, "c": 3.757}, "sites": [["Ca", "2e", 0, 0.5, 0.5], ["Ru", "1a", 0, 0, 0], ["Pt", "1c", 0.5, 0.5, 0], ["N", "1b", 0, 0, 0.5]], "relaxed_in": "r²SCAN", "before_relaxation": {"source": "a calculated one from the Alexandria database", "space_group": "P4/mmm", "cell": {"a": 4.927, "c": 3.782}, "sites": [["Ca", "2e", 0, 0.5, 0.5], ["Ru", "1a", 0, 0, 0], ["Pt", "1c", 0.5, 0.5, 0], ["N", "1b", 0, 0, 0.5]]}}, "values": {"formation_energy_eV_per_atom": -0.663, "energy_above_hull_meV_per_atom": 134, "cohesive_energy_eV_per_atom": 4.85, "band_gap_eV": 0.0, "states_at_fermi_level_per_eV_per_atom": 0.39, "unenhanced_sommerfeld_coefficient_mJ_per_K2_per_mol_of_atoms": 0.93, "density_g_per_cm3": 7.25, "volume_Å3_per_atom": 17.87, "magnetic_order": "none", "formation_energy_with_spin_orbit_eV_per_atom": -0.636, "band_gap_with_spin_orbit_eV": 0.0, "states_at_fermi_level_with_spin_orbit_per_eV_per_atom": 0.4, "dimensions_of_bonding": 3, "is_polar": false, "nearest_neighbours_Å": {"Ru–N": 1.88, "Ca–N": 2.44, "Ca–Pt": 3.08}, "neighbours": {"Ca": "2 N at 2.44 Å (180° apart), 4 Ru at 3.08 Å and 4 Pt at 3.08 Å", "Ru": "2 N at 1.88 Å (180° apart), 8 Ca at 3.08 Å and 4 Pt at 3.45 Å", "Pt": "8 Ca at 3.08 Å and 4 Ru at 3.45 Å", "N": "2 Ru at 1.88 Å (180° apart) and 4 Ca at 2.44 Å [NRu₂Ca₄ octahedron]"}, "shortest_distances_of_other_pairs_Å": {"Ca–Ca": 3.45, "Ru–Ru": 3.76, "Pt–Pt": 3.76}, "lowest_mixture_of_other_formulas": [{"formula": "Ca3RuN3", "space_group": "Cmcm", "share_of_atoms": 0.467, "formation_energy_eV_per_atom": -0.874, "structure_is_from": "Alexandria"}, {"formula": "CaPt", "space_group": "P6_3/mmc", "share_of_atoms": 0.4, "formation_energy_eV_per_atom": -0.971, "structure_is_by_analogy": true}, {"formula": "Ru", "share_of_atoms": 0.133}], "energy_above_that_mixture_meV_per_atom": 134}, "repeats": [{"of": "relaxation and ground state", "report": ["VASP relaxed Ca₂RuPtN again in r²SCAN, from our DFT code's structure but with its own starting spins, with VASP's own PAW files and energies of the elements. Our DFT code's values are in brackets.", "It has space group P4/mmm, with a = 4.877 Å (4.877 Å), c = 3.753 Å (3.757 Å).", "Formation energy: −0.671 eV per atom (−0.663).", "Volume: 17.85 Å³ per atom (17.87).", "Gap: 0.00 eV (0.00)."], "run_times": {"this_calculation": ["The learned potential PET-OMat, finite-difference Hessian to precondition DFT's relaxation (5 atoms): 10 s on 4 vCPUs (Intel Xeon)."]}}], "notes_on_the_results": {"notes": ["No lower state came from starting with parallel or opposed spins."]}, "run_times": {"relaxation_and_ground_state": ["The learned potential PET-MAD, first guess at the structure, which DFT may not use (5 atoms): 12 s on 4 vCPUs (AMD EPYC).", "Our DFT code, r²SCAN single point, 13 runs: from 6 s (5 atoms, 350 k-points, light settings) to 30 s (10 atoms, 192 k-points, spin-polarised, light settings) on 4 vCPUs (Intel Xeon), summing to 3.4 min.", "Our DFT code, r²SCAN relaxation (5 atoms, 432 k-points, 5 steps): 20 s on 4 vCPUs (Intel Xeon).", "Our DFT code, r²SCAN single point with band energies (5 atoms, 448 k-points, bands at 239 k-points): 15 s on 4 vCPUs (Intel Xeon).", "Our DFT code, r²SCAN single point with density of states (5 atoms, 250 k-points, 2,000-point k-mesh for the density of states): 23 s on 4 vCPUs (Intel Xeon).", "Our DFT code, r²SCAN+SOC single point with density of states (5 atoms, 250 k-points, 2,000-point k-mesh for the density of states): 19 s on 16 vCPUs (Intel Xeon).", "Together these used 23 vCPU-minutes."]}}